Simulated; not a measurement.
{"formula": "Mg5Pd6In", "space_group": "Immm", "property": "plasma frequency and Fermi velocity", "method": {"name": "r²SCAN", "program": "The DFT code and BoltzTraP2 26.3.1", "known_error": "In our tests on 28 metals, its plasma frequencies missed the measured ones by 13% in the median and were mostly too high, most of all in the magnets Fe and FeSn, at 1.7 and 2.6 times the measured."}, "notes": ["BoltzTraP2 interpolated the bands from 1178 irreducible k-points. The sums over the Fermi surface are at 300 K, without spin–orbit coupling. The plasma frequency is Drude's, unscreened. All electrons are taken to have one mean free path λ, which isn't calculated. Correlations that make electrons heavier are left out."], "values": {"plasma_frequency_eV": 6.45, "rms_fermi_velocity_1e5_m_per_s": 8.32, "resistivity_times_mean_free_path_1e-16_ohm_m2": 10.4, "lowest_plasma_frequency_eV": 5.77, "highest_plasma_frequency_eV": 7.01, "resistivity_times_mean_free_path_along_best_axis_1e-16_ohm_m2": 9.21, "resistivity_times_mean_free_path_along_worst_axis_1e-16_ohm_m2": 11.9}, "structure": {"cell": {"a": 4.506, "b": 6.31, "c": 13.513}, "sites": [["Mg", "2a", 0, 0, 0], ["Mg", "4i", 0, 0, 0.3332], ["Mg", "4j", 0.5, 0, 0.167], ["Pd", "4h", 0, 0.2543, 0.5], ["Pd", "8l", 0, 0.2481, 0.1681], ["In", "2d", 0.5, 0, 0.5]], "relaxed_in": "r²SCAN", "starting_structure": "a calculated one from the Alexandria database"}, "ground_state": {"method": "r²SCAN", "program": "dft", "energy_above_hull_meV_per_atom": 0, "magnetic_order": "none"}, "notes_on_the_results": {"notes": ["The plasma frequency is 7.01 eV along a, 6.50 along c and 5.77 along b, with a root mean square of 6.45. On their own k-mesh, these sums have 0.37 states per eV and atom at the Fermi level.", "The resistivity times λ is 9.21 × 10⁻¹⁶ Ω m² along a, 10.3 along c and 11.9 along b, with a harmonic mean of 10.4."]}, "run_times": {"this_property": ["r²SCAN single point with band energies, 8 runs (12 atoms, 240 k-points): from 8 s (bands at 77 k-points) to 31 s (bands at 320 k-points) on 16 vCPUs (AMD EPYC), summing to 2.4 min.", "BoltzTraP2, band interpolation and Boltzmann transport, 4 runs (12 atoms, 7 bands): from 10 s (77 irreducible k-points) to 17 s (1,178 irreducible k-points) on 4 vCPUs (AMD EPYC), summing to 55 s.", "Together these used 42 vCPU-minutes."]}}